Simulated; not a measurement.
{"series": "Ions by the loss of OiPr from M(OH)(OiPr), in the gas", "what_changes": "the central atom, M", "about": "These values are gathered from the members' own records, and the series may have further members that aren't given here. A pair of members is compared in the methods that have both. The methods disagree on it if two put it in opposite orders, each by more than any stated margin, and it's otherwise too close to tell if one is within that margin. Signs are counted likewise. A percentage is null where the mean size is within the margin. Agreement between methods doesn't show that they're right.", "quantities": [{"quantity": "the threshold at 0 K of dissociative attachment, with the electron on what is lost, in eV", "methods_and_checks": ["A threshold is the least energy that an electron has to bring for the parts at rest, with no barrier or resonance calculated, and a negative one means that the step gives out energy. Single points in PySCF, in a triple-zeta basis with diffuse functions (quadruple zeta for CCSD(T)), on ωB97X-D3(BJ) structures, with a shared spin–orbit shift and, unless the value is vertical, zero-point energy. A member may never have been made. Each ion has the lowest form that any start reached. Other isomers weren't searched for, and may lie lower. Thresholds of attachment aren't checked against measurements."], "members": [{"member": "e⁻ + Mg(OH)(OiPr) → Mg(OH) + OiPr⁻", "ωB97M-V": 2.41, "PBE0-D3(BJ)": 2.2, "r²SCAN-D4": 2.17, "B2GP-PLYP-D3(BJ)": 2.35, "CCSD(T)": 2.42}, {"member": "e⁻ + Ge(OH)(OiPr) → Ge(OH) + OiPr⁻", "ωB97M-V": 2.3, "PBE0-D3(BJ)": 2.26, "r²SCAN-D4": 2.24, "B2GP-PLYP-D3(BJ)": 2.36, "CCSD(T)": 2.34}, {"member": "e⁻ + Sn(OH)(OiPr) → Sn(OH) + OiPr⁻", "ωB97M-V": 1.84, "PBE0-D3(BJ)": 1.81, "r²SCAN-D4": 1.8, "B2GP-PLYP-D3(BJ)": 1.9, "CCSD(T)": 1.89}, {"member": "e⁻ + S(OH)(OiPr) → S(OH) + OiPr⁻", "ωB97M-V": 1.1, "PBE0-D3(BJ)": 1.05, "r²SCAN-D4": 0.96, "B2GP-PLYP-D3(BJ)": 1.0, "CCSD(T)": 1.03}, {"member": "e⁻ + Se(OH)(OiPr) → Se(OH) + OiPr⁻", "ωB97M-V": 0.73, "PBE0-D3(BJ)": 0.76, "r²SCAN-D4": 0.69, "B2GP-PLYP-D3(BJ)": 0.74, "CCSD(T)": 0.78}, {"member": "e⁻ + Te(OH)(OiPr) → Te(OH) + OiPr⁻", "ωB97M-V": 0.67, "PBE0-D3(BJ)": 0.69, "r²SCAN-D4": 0.62, "B2GP-PLYP-D3(BJ)": 0.71, "CCSD(T)": 0.73}], "agreement": {"margin": 0.05, "all methods": {"on_each_member's_sign": {"agree": 6, "disagree": 0}, "on_each_pair's_order": {"agree": 13, "disagree": 1, "too_close_to_tell": 1}}, "PBE0-D3(BJ) against ωB97M-V": {"on_each_member's_sign": {"agree": 6, "disagree": 0}, "on_each_pair's_order": {"agree": 14, "disagree": 1}, "mean_difference": -0.0467, "mean_absolute_difference_as_percent_of_the_mean_size": 4.2, "mean_absolute_difference_in_changes_between_members_as_percent_of_their_mean_size": 10.0}, "r²SCAN-D4 against ωB97M-V": {"on_each_member's_sign": {"agree": 6, "disagree": 0}, "on_each_pair's_order": {"agree": 14, "disagree": 1}, "mean_difference": -0.095, "mean_absolute_difference_as_percent_of_the_mean_size": 6.3, "mean_absolute_difference_in_changes_between_members_as_percent_of_their_mean_size": 9.3}, "B2GP-PLYP-D3(BJ) against ωB97M-V": {"on_each_member's_sign": {"agree": 6, "disagree": 0}, "on_each_pair's_order": {"agree": 13, "disagree": 0, "too_close_to_tell": 2}, "mean_difference": 0.00167, "mean_absolute_difference_as_percent_of_the_mean_size": 3.6, "mean_absolute_difference_in_changes_between_members_as_percent_of_their_mean_size": 8.4}, "CCSD(T) against ωB97M-V": {"on_each_member's_sign": {"agree": 6, "disagree": 0}, "on_each_pair's_order": {"agree": 14, "disagree": 0, "too_close_to_tell": 1}, "mean_difference": 0.0233, "mean_absolute_difference_as_percent_of_the_mean_size": 3.1, "mean_absolute_difference_in_changes_between_members_as_percent_of_their_mean_size": 5.5}}}, {"quantity": "the threshold at 0 K of dissociative ionisation, in eV", "methods_and_checks": ["A threshold is the least energy that an electron has to bring for the parts at rest, with no barrier or resonance calculated, and a negative one means that the step gives out energy. Single points in PySCF, in a triple-zeta basis with diffuse functions (quadruple zeta for CCSD(T)), on ωB97X-D3(BJ) structures, with a shared spin–orbit shift and, unless the value is vertical, zero-point energy. A member may never have been made. Each ion has the lowest form that any start reached. Other isomers weren't searched for, and may lie lower. The check that follows covers only the members that are marked as within it. On 16 measured thresholds of dissociative ionisation (of halomethanes, three hydrides and three carbonyls), ωB97M-V is off by a mean of 0.25 eV (2.1%), which passes the limit of 3% that was set beforehand, as do its trends."], "members": [{"member": "e⁻ + Mg(OH)(OiPr) → Mg(OH)⁺ + OiPr + 2 e⁻", "ωB97M-V": 11.46, "PBE0-D3(BJ)": 11.37, "r²SCAN-D4": 11.32, "B2GP-PLYP-D3(BJ)": 11.58, "CCSD(T)": 11.64}, {"member": "e⁻ + Ge(OH)(OiPr) → Ge(OH)⁺ + OiPr + 2 e⁻", "ωB97M-V": 10.8, "PBE0-D3(BJ)": 10.81, "r²SCAN-D4": 10.88, "B2GP-PLYP-D3(BJ)": 10.96, "CCSD(T)": 11.04}, {"member": "e⁻ + Sn(OH)(OiPr) → Sn(OH)⁺ + OiPr + 2 e⁻", "ωB97M-V": 10.24, "PBE0-D3(BJ)": 10.19, "r²SCAN-D4": 10.26, "B2GP-PLYP-D3(BJ)": 10.34, "CCSD(T)": 10.43}, {"member": "e⁻ + S(OH)(OiPr) → S(OH)⁺ + OiPr + 2 e⁻", "ωB97M-V": 12.25, "PBE0-D3(BJ)": 12.05, "r²SCAN-D4": 11.94, "B2GP-PLYP-D3(BJ)": 12.12, "CCSD(T)": 12.31}, {"member": "e⁻ + Se(OH)(OiPr) → Se(OH)⁺ + OiPr + 2 e⁻", "ωB97M-V": 11.59, "PBE0-D3(BJ)": 11.48, "r²SCAN-D4": 11.44, "B2GP-PLYP-D3(BJ)": 11.6, "CCSD(T)": 11.75}, {"member": "e⁻ + Te(OH)(OiPr) → Te(OH)⁺ + OiPr + 2 e⁻", "ωB97M-V": 11.01, "PBE0-D3(BJ)": 10.89, "r²SCAN-D4": 10.83, "B2GP-PLYP-D3(BJ)": 11.02, "CCSD(T)": 11.14}], "agreement": {"margin": 0.05, "all methods": {"on_each_member's_sign": {"agree": 6, "disagree": 0}, "on_each_pair's_order": {"agree": 13, "disagree": 0, "too_close_to_tell": 2}}, "PBE0-D3(BJ) against ωB97M-V": {"on_each_member's_sign": {"agree": 6, "disagree": 0}, "on_each_pair's_order": {"agree": 15, "disagree": 0}, "mean_difference": -0.0933, "mean_absolute_difference_as_percent_of_the_mean_size": 0.9, "mean_absolute_difference_in_changes_between_members_as_percent_of_their_mean_size": 9.9}, "r²SCAN-D4 against ωB97M-V": {"on_each_member's_sign": {"agree": 6, "disagree": 0}, "on_each_pair's_order": {"agree": 14, "disagree": 0, "too_close_to_tell": 1}, "mean_difference": -0.113, "mean_absolute_difference_as_percent_of_the_mean_size": 1.3, "mean_absolute_difference_in_changes_between_members_as_percent_of_their_mean_size": 19.9}, "B2GP-PLYP-D3(BJ) against ωB97M-V": {"on_each_member's_sign": {"agree": 6, "disagree": 0}, "on_each_pair's_order": {"agree": 14, "disagree": 0, "too_close_to_tell": 1}, "mean_difference": 0.045, "mean_absolute_difference_as_percent_of_the_mean_size": 0.8, "mean_absolute_difference_in_changes_between_members_as_percent_of_their_mean_size": 14.5}, "CCSD(T) against ωB97M-V": {"on_each_member's_sign": {"agree": 6, "disagree": 0}, "on_each_pair's_order": {"agree": 15, "disagree": 0}, "mean_difference": 0.16, "mean_absolute_difference_as_percent_of_the_mean_size": 1.4, "mean_absolute_difference_in_changes_between_members_as_percent_of_their_mean_size": 8.5}}}, {"quantity": "the threshold at 0 K of dissociative attachment, with the electron on what remains, in eV", "methods_and_checks": ["A threshold is the least energy that an electron has to bring for the parts at rest, with no barrier or resonance calculated, and a negative one means that the step gives out energy. Single points in PySCF, in a triple-zeta basis with diffuse functions (quadruple zeta for CCSD(T)), on ωB97X-D3(BJ) structures, with a shared spin–orbit shift and, unless the value is vertical, zero-point energy. A member may never have been made. Each ion has the lowest form that any start reached. Other isomers weren't searched for, and may lie lower. Thresholds of attachment aren't checked against measurements."], "members": [{"member": "e⁻ + Mg(OH)(OiPr) → Mg(OH)⁻ + OiPr", "ωB97M-V": 2.94, "PBE0-D3(BJ)": 2.72, "r²SCAN-D4": 2.83, "B2GP-PLYP-D3(BJ)": 3.07, "CCSD(T)": 3.09}, {"member": "e⁻ + Ge(OH)(OiPr) → Ge(OH)⁻ + OiPr", "ωB97M-V": 3.49, "PBE0-D3(BJ)": 3.22, "r²SCAN-D4": 3.17, "B2GP-PLYP-D3(BJ)": 3.59, "CCSD(T)": 3.56}, {"member": "e⁻ + Sn(OH)(OiPr) → Sn(OH)⁻ + OiPr", "ωB97M-V": 2.77, "PBE0-D3(BJ)": 2.54, "r²SCAN-D4": 2.5, "B2GP-PLYP-D3(BJ)": 2.89, "CCSD(T)": 2.85}, {"member": "e⁻ + S(OH)(OiPr) → S(OH)⁻ + OiPr", "ωB97M-V": 1.24, "PBE0-D3(BJ)": 1.22, "r²SCAN-D4": 1.16, "B2GP-PLYP-D3(BJ)": 1.26, "CCSD(T)": 1.26}, {"member": "e⁻ + Se(OH)(OiPr) → Se(OH)⁻ + OiPr", "ωB97M-V": 0.75, "PBE0-D3(BJ)": 0.72, "r²SCAN-D4": 0.68, "B2GP-PLYP-D3(BJ)": 0.82, "CCSD(T)": 0.83}, {"member": "e⁻ + Te(OH)(OiPr) → Te(OH)⁻ + OiPr", "ωB97M-V": 0.62, "PBE0-D3(BJ)": 0.57, "r²SCAN-D4": 0.56, "B2GP-PLYP-D3(BJ)": 0.75, "CCSD(T)": 0.75}], "agreement": {"margin": 0.05, "all methods": {"on_each_member's_sign": {"agree": 6, "disagree": 0}, "on_each_pair's_order": {"agree": 15, "disagree": 0}}, "PBE0-D3(BJ) against ωB97M-V": {"on_each_member's_sign": {"agree": 6, "disagree": 0}, "on_each_pair's_order": {"agree": 15, "disagree": 0}, "mean_difference": -0.137, "mean_absolute_difference_as_percent_of_the_mean_size": 6.9, "mean_absolute_difference_in_changes_between_members_as_percent_of_their_mean_size": 9.0}, "r²SCAN-D4 against ωB97M-V": {"on_each_member's_sign": {"agree": 6, "disagree": 0}, "on_each_pair's_order": {"agree": 15, "disagree": 0}, "mean_difference": -0.152, "mean_absolute_difference_as_percent_of_the_mean_size": 7.7, "mean_absolute_difference_in_changes_between_members_as_percent_of_their_mean_size": 8.6}, "B2GP-PLYP-D3(BJ) against ωB97M-V": {"on_each_member's_sign": {"agree": 6, "disagree": 0}, "on_each_pair's_order": {"agree": 15, "disagree": 0}, "mean_difference": 0.095, "mean_absolute_difference_as_percent_of_the_mean_size": 4.8, "mean_absolute_difference_in_changes_between_members_as_percent_of_their_mean_size": 3.3}, "CCSD(T) against ωB97M-V": {"on_each_member's_sign": {"agree": 6, "disagree": 0}, "on_each_pair's_order": {"agree": 15, "disagree": 0}, "mean_difference": 0.0883, "mean_absolute_difference_as_percent_of_the_mean_size": 4.5, "mean_absolute_difference_in_changes_between_members_as_percent_of_their_mean_size": 3.7}}}]}